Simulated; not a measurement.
{"material": "ScNi₂ on Ge(110)", "family": "metallic compounds on silicon and germanium", "design": {"semiconductor": "Ge", "face": "(110)", "contact": "ScNi2"}, "name": "ScNi₂ on Ge(110)", "semiconductor": "Ge", "semiconductor_face": "(110)", "contact": "ScNi2", "contact_structure": "relaxed from COD 1522484", "contact_space_group": "Fd-3m", "spin": "none, so any magnetic order is left out", "terminating_element": null, "segregated_element": null, "method": "Periodic cells of alternating semiconductor and contact, each with two interfaces and its own orientation of the contact, which takes the strain. The learned potential PET-MAD chose each cell's endings and arrangement. Our DFT code then relaxed all but the semiconductor's middle in r²SCAN (PAW, 480 eV). A barrier joins r²SCAN's Fermi level to the bulk's HSE06 band edges through the electrostatic potential in that middle, with spin–orbit coupling in the valence edge. It and the interface energy are means of the cell's two interfaces. The interface energy is against the bulk semiconductor and the strained contact, whose strain energy is the learned potential's, at the chemical potentials given, and against the pure element for any added atoms. A relaxation has settled once its forces are under 0.12 eV/Å and the next step promises under 0.03 eV, or once they are under 0.35 eV/Å and two steps have gained under 0.03 eV.", "check_against_measurements": {"summary": "This method failed its comparison with measurements on such contacts. Against published barriers of 12 compound contacts on Si and Ge, half of them sputtered nitrides and most with one reading, it was 0.30 eV off (root mean square). The difference between two contacts was 0.36 eV off, which is worse than the 0.26 eV of predicting none, and had the right sign in only 7 of 18 pairs that differ by 0.2 eV or more. Three of the nitrides, including the worst miss, had an amorphous layer at the interface, which the calculation lacks, but it fails without them too. SiGe and interface energies are unchecked. So these values are this method's, and aren't known to be a real contact's.", "properties": {}}, "known_limit": "In the comparison with measurements, six of the seven contacts on Ge whose electron barriers were calculated under 0.35 eV measure 0.49 to 0.60 eV. So a low calculated electron barrier on Ge, or a high one for holes, is probably not a real contact's.", "notes": ["every interface is clean and at 0 K; the search lets the outer 3 to 4 Å of each crystal mix, which for a reactive metal can take up most or all of the contact, as that may be only 11 Å thick", "the search is short and can miss the lowest arrangement, and the barriers have no image lowering or band bending", "the k-mesh is shifted to leave out the zone's centre, so states at a band's very edge aren't sampled; a negative barrier means that the Fermi level lies in the band, and its size is rough", "VASP supplied the band edges' small steps from the k-mesh to the true extrema, and the spin–orbit shift"], "caution": "Some of these results are doubtful; see the notes after them.", "electron_barrier_eV": 0.57, "hole_barrier_eV": 0.08, "hse06_band_gap_eV": 0.65, "interface_energy_J_per_m2": 0.04, "values_are": "means over the cells", "cells_without_a_result": 0, "barrier_standard_error_eV": 0.14, "barrier_standard_error_is": "from the 0.14 eV by which such a contact's cells usually scatter", "chemical_potentials_against_the_elements_eV": {"Ge": 0.0, "Sc": -0.75, "Ni": -0.38}, "cells": [{"contact_face": "(110)", "contact_strains_percent": [1.5, 1.5], "area_angstrom2": 68.3, "formula": "Ge83Ni40Sc25", "electron_barrier_eV": 0.57, "hole_barrier_eV": 0.08, "interface_energy_J_per_m2": 0.04, "depth_of_the_deepest_atom_whose_bonding_differs_from_the_bulks_angstrom": 4.0, "k_mesh": [4, 4, 1], "largest_force_eV_per_angstrom": 0.089, "relaxation_settled": true, "thickest_mixed_layer_angstrom": 3.2, "contact_atoms": 65, "contact_atoms_over_3.6_angstrom_from_the_semiconductors": 31, "structure_from_the_learned_potential": {"lattice_angstrom": [[4.013, 5.676, 0.0], [-8.027, 5.676, 0.0], [-4.07, 1.728, 39.749]], "species": ["Ni", "Sc", "Sc", "Ni", "Ni", "Ni", "Sc", "Sc", "Ni", "Ni", "Ni", "Ni", "Ge", "Ge", "Ge", "Sc", "Ge", "Ni", "Sc", "Sc", "Ge", "Ge", "Ge", "Sc", "Ge", "Ni", "Sc", "Ge", "Ge", "Ge", "Ge", "Ge", "Ge", "Ge", "Ge", "Ge", "Ge", "Ge", "Ge", "Ge", "Ge", "Ge", "Ge", "Ge", "Ge", "Ge", "Ge", "Ge", "Ge", "Ge", "Ge", "Ge", "Ge", "Ge", "Ge", "Ge", "Ge", "Ge", "Ge", "Ge", "Ge", "Ge", "Ge", "Ge", "Ge", "Ge", "Ge", "Ge", "Ge", "Ge", "Ge", "Ge", "Ge", "Ge", "Ge", "Ge", "Ge", "Ge", "Ge", "Ge", "Ge", "Ge", "Ge", "Ge", "Ge", "Ge", "Ge", "Ge", "Ge", "Ge", "Ge", "Ge", "Ge", "Ge", "Ge", "Ge", "Sc", "Sc", "Ge", "Ge", "Ni", "Ni", "Sc", "Ge", "Sc", "Ge", "Ge", "Ge", "Ni", "Ni", "Ni", "Ni", "Ni", "Sc", "Sc", "Sc", "Ni", "Ni", "Sc", "Ni", "Ni", "Ni", "Ni", "Ni", "Ni", "Ni", "Sc", "Sc", "Sc", "Sc", "Ni", "Ni", "Ni", "Ni", "Ni", "Ni", "Ni", "Ni", "Sc", "Sc", "Sc", "Sc", "Ni", "Ni", "Ni", "Ni", "Ni", "Ni"], "cartesian_positions_angstrom": [[-2.854, 5.179, -17.53], [1.647, 5.247, -17.525], [-7.272, 5.324, -17.474], [1.144, 2.421, -17.436], [-4.903, 6.664, -17.412], [-0.836, 3.865, -17.406], [-2.44, 8.085, -17.393], [-3.34, 2.492, -17.388], [-4.879, 4.458, -16.262], [-4.935, 8.794, -16.205], [-0.867, 1.77, -16.182], [-0.992, 5.958, -16.068], [-3.433, 6.226, -15.521], [3.316, 5.292, -15.172], [1.123, 6.652, -15.06], [0.603, 3.834, -15.002], [-1.008, 8.21, -14.942], [-2.918, 9.554, -14.902], [-6.026, 6.48, -14.649], [-2.523, 3.736, -14.428], [-0.491, 1.768, -13.682], [-5.097, 8.997, -13.686], [-0.82, 5.73, -13.483], [-3.002, 7.328, -12.951], [-2.028, 9.809, -12.706], [-0.49, 7.959, -12.589], [1.816, 5.77, -12.347], [-5.196, 6.219, -11.836], [-0.016, 3.668, -11.756], [-2.575, 3.286, -11.574], [-4.322, 9.276, -11.331], [-3.428, 5.319, -10.363], [-6.581, 7.636, -10.407], [-1.72, 7.194, -10.352], [3.886, 5.738, -10.041], [0.016, 5.546, -9.936], [1.866, 7.133, -9.866], [-1.971, 8.482, -8.167], [-4.03, 4.356, -8.105], [-6.009, 8.448, -8.088], [-4.011, 9.928, -8.055], [-2.056, 2.896, -7.918], [0.028, 4.193, -7.935], [-2.007, 7.095, -6.02], [-6.02, 7.095, -6.02], [2.007, 7.095, -6.02], [-4.013, 5.676, -6.02], [-8.027, 5.676, -6.02], [0.0, 5.676, -6.02], [-4.013, 4.257, -4.013], [-4.013, 9.932, -4.013], [0.0, 4.257, -4.013], [-2.007, 8.514, -4.013], [-6.02, 8.514, -4.013], [-2.007, 2.838, -4.013], [-2.007, 7.095, -2.007], [-6.02, 7.095, -2.007], [2.007, 7.095, -2.007], [-4.013, 5.676, -2.007], [-8.027, 5.676, -2.007], [0.0, 5.676, -2.007], [-4.013, 4.257, 0.0], [-4.013, 9.932, 0.0], [0.0, 4.257, 0.0], [-2.007, 8.514, 0.0], [-6.02, 8.514, 0.0], [-2.007, 2.838, 0.0], [-2.007, 7.095, 2.007], [-6.02, 7.095, 2.007], [2.007, 7.095, 2.007], [-4.013, 5.676, 2.007], [-8.027, 5.676, 2.007], [0.0, 5.676, 2.007], [-4.013, 4.257, 4.013], [-4.013, 9.932, 4.013], [0.0, 4.257, 4.013], [-2.007, 8.514, 4.013], [-6.02, 8.514, 4.013], [-2.007, 2.838, 4.013], [-2.007, 7.095, 6.02], [-6.02, 7.095, 6.02], [2.007, 7.095, 6.02], [-4.013, 5.676, 6.02], [-8.027, 5.676, 6.02], [0.0, 5.676, 6.02], [-4.102, 9.818, 7.942], [0.128, 4.214, 7.944], [-2.011, 8.533, 7.958], [-1.96, 2.822, 8.098], [-4.098, 4.396, 8.137], [-6.009, 8.282, 8.219], [0.23, 5.87, 9.786], [-2.006, 7.188, 10.028], [-3.883, 10.86, 10.136], [-5.417, 5.662, 10.132], [-1.529, 1.428, 10.261], [-2.258, 4.399, 10.377], [-5.067, 8.304, 11.004], [0.416, 3.921, 11.367], [-0.894, 9.118, 11.404], [-1.17, 2.541, 12.38], [-4.883, 5.696, 12.54], [0.605, 6.866, 12.517], [-7.012, 6.953, 12.667], [-2.575, 7.076, 12.775], [-2.92, 4.178, 12.948], [-3.425, 9.7, 13.038], [1.857, 4.413, 13.286], [-0.748, 4.777, 13.688], [-5.067, 7.851, 13.824], [-1.01, 9.091, 13.828], [3.178, 6.273, 13.931], [-0.946, 6.931, 15.02], [-6.418, 5.558, 15.102], [0.542, 2.75, 15.128], [-2.451, 2.596, 15.133], [-2.955, 8.349, 15.149], [1.086, 5.611, 15.176], [-3.45, 5.577, 15.235], [-4.886, 9.836, 15.284], [3.11, 6.306, 16.36], [-0.931, 9.067, 16.289], [-4.952, 7.667, 16.337], [-0.942, 4.834, 16.249], [-6.939, 6.989, 17.549], [-2.935, 4.126, 17.495], [-2.411, 7.01, 17.549], [1.601, 4.152, 17.546], [-3.432, 9.813, 17.543], [0.561, 6.947, 17.54], [-0.913, 2.742, 17.526], [-4.948, 5.538, 17.525], [-0.937, 4.875, 18.687], [-4.925, 7.663, 18.754], [3.086, 6.284, 18.727], [-0.913, 9.097, 18.717], [1.075, 5.557, 19.903], [-2.927, 8.416, 19.927], [-6.429, 5.564, 19.905], [-2.401, 2.761, 19.879], [0.586, 2.696, 19.929], [-3.457, 5.531, 19.911], [-0.917, 6.985, 19.923], [-4.94, 9.817, 19.919], [-0.923, 9.127, 21.133], [3.068, 6.262, 21.094], [-0.917, 4.837, 21.111], [-4.907, 7.723, 21.176]]}, "structure_relaxed_in_r2scan": {"lattice_angstrom": [[4.013, 5.676, 0.0], [-8.027, 5.676, 0.0], [-4.088, 1.735, 39.722]], "species": ["Ni", "Sc", "Sc", "Ni", "Ni", "Ni", "Sc", "Sc", "Ni", "Ni", "Ni", "Ni", "Ge", "Ge", "Ge", "Sc", "Ge", "Ni", "Sc", "Sc", "Ge", "Ge", "Ge", "Sc", "Ge", "Ni", "Sc", "Ge", "Ge", "Ge", "Ge", "Ge", "Ge", "Ge", "Ge", "Ge", "Ge", "Ge", "Ge", "Ge", "Ge", "Ge", "Ge", "Ge", "Ge", "Ge", "Ge", "Ge", "Ge", "Ge", "Ge", "Ge", "Ge", "Ge", "Ge", "Ge", "Ge", "Ge", "Ge", "Ge", "Ge", "Ge", "Ge", "Ge", "Ge", "Ge", "Ge", "Ge", "Ge", "Ge", "Ge", "Ge", "Ge", "Ge", "Ge", "Ge", "Ge", "Ge", "Ge", "Ge", "Ge", "Ge", "Ge", "Ge", "Ge", "Ge", "Ge", "Ge", "Ge", "Ge", "Ge", "Ge", "Ge", "Ge", "Ge", "Ge", "Sc", "Sc", "Ge", "Ge", "Ni", "Ni", "Sc", "Ge", "Sc", "Ge", "Ge", "Ge", "Ni", "Ni", "Ni", "Ni", "Ni", "Sc", "Sc", "Sc", "Ni", "Ni", "Sc", "Ni", "Ni", "Ni", "Ni", "Ni", "Ni", "Ni", "Sc", "Sc", "Sc", "Sc", "Ni", "Ni", "Ni", "Ni", "Ni", "Ni", "Ni", "Ni", "Sc", "Sc", "Sc", "Sc", "Ni", "Ni", "Ni", "Ni", "Ni", "Ni"], "cartesian_positions_angstrom": [[-2.827, 5.162, -17.526], [1.681, 5.237, -17.555], [-7.253, 5.332, -17.453], [1.157, 2.427, -17.452], [-4.898, 6.659, -17.425], [-0.816, 3.854, -17.431], [-2.414, 8.091, -17.387], [-3.323, 2.517, -17.398], [-4.897, 4.455, -16.233], [-4.906, 8.758, -16.188], [-0.829, 1.731, -16.215], [-0.992, 5.975, -16.062], [-3.442, 6.216, -15.56], [3.286, 5.271, -15.147], [1.147, 6.685, -15.096], [0.614, 3.844, -15.062], [-0.979, 8.229, -14.906], [-2.943, 9.526, -14.905], [-6.065, 6.461, -14.653], [-2.541, 3.772, -14.364], [-0.533, 1.824, -13.683], [-5.158, 8.947, -13.659], [-0.727, 5.741, -13.481], [-2.982, 7.31, -12.968], [-2.022, 9.838, -12.682], [-0.526, 7.961, -12.544], [1.872, 5.751, -12.346], [-5.2, 6.281, -11.85], [-0.012, 3.661, -11.671], [-2.571, 3.293, -11.562], [-4.171, 9.323, -11.367], [-3.433, 5.333, -10.349], [-6.612, 7.567, -10.358], [-1.719, 7.216, -10.362], [3.846, 5.73, -9.997], [-0.03, 5.541, -9.92], [1.829, 7.128, -9.867], [-1.977, 8.482, -8.167], [-4.035, 4.352, -8.092], [-6.002, 8.439, -8.085], [-4.02, 9.914, -8.034], [-2.052, 2.898, -7.919], [0.039, 4.184, -7.933], [-2.007, 7.095, -6.02], [-6.02, 7.095, -6.02], [2.007, 7.095, -6.02], [-4.013, 5.676, -6.02], [-8.027, 5.676, -6.02], [0.0, 5.676, -6.02], [-4.013, 4.257, -4.013], [-4.013, 9.932, -4.013], [0.0, 4.257, -4.013], [-2.007, 8.514, -4.013], [-6.02, 8.514, -4.013], [-2.007, 2.838, -4.013], [-2.007, 7.095, -2.007], [-6.02, 7.095, -2.007], [2.007, 7.095, -2.007], [-4.013, 5.676, -2.007], [-8.027, 5.676, -2.007], [0.0, 5.676, -2.007], [-4.013, 4.257, 0.0], [-4.013, 9.932, 0.0], [0.0, 4.257, 0.0], [-2.007, 8.514, 0.0], [-6.02, 8.514, 0.0], [-2.007, 2.838, 0.0], [-2.007, 7.095, 2.007], [-6.02, 7.095, 2.007], [2.007, 7.095, 2.007], [-4.013, 5.676, 2.007], [-8.027, 5.676, 2.007], [0.0, 5.676, 2.007], [-4.013, 4.257, 4.013], [-4.013, 9.932, 4.013], [0.0, 4.257, 4.013], [-2.007, 8.514, 4.013], [-6.02, 8.514, 4.013], [-2.007, 2.838, 4.013], [-2.007, 7.095, 6.02], [-6.02, 7.095, 6.02], [2.007, 7.095, 6.02], [-4.013, 5.676, 6.02], [-8.027, 5.676, 6.02], [0.0, 5.676, 6.02], [-4.1, 9.806, 7.941], [0.122, 4.224, 7.954], [-2.014, 8.514, 7.967], [-1.979, 2.821, 8.084], [-4.125, 4.388, 8.135], [-6.023, 8.282, 8.216], [0.26, 5.905, 9.767], [-1.938, 7.172, 10.025], [-3.84, 10.881, 10.135], [-5.345, 5.667, 10.137], [-1.518, 1.441, 10.243], [-2.168, 4.366, 10.362], [-5.157, 8.343, 11.008], [0.422, 3.999, 11.413], [-0.889, 9.144, 11.4], [-1.138, 2.539, 12.334], [-4.882, 5.72, 12.58], [0.62, 6.865, 12.551], [-7.0, 6.96, 12.702], [-2.572, 7.085, 12.774], [-2.909, 4.156, 12.93], [-3.442, 9.678, 13.059], [1.871, 4.418, 13.324], [-0.761, 4.776, 13.654], [-5.067, 7.858, 13.838], [-1.0, 9.1, 13.8], [3.173, 6.29, 13.913], [-0.952, 6.932, 15.011], [-6.424, 5.551, 15.118], [0.541, 2.758, 15.131], [-2.472, 2.595, 15.149], [-2.95, 8.35, 15.167], [1.078, 5.621, 15.178], [-3.445, 5.581, 15.226], [-4.874, 9.846, 15.308], [3.106, 6.319, 16.352], [-0.926, 9.065, 16.27], [-4.942, 7.675, 16.34], [-0.943, 4.848, 16.243], [-6.942, 6.987, 17.532], [-2.932, 4.127, 17.481], [-2.413, 7.012, 17.55], [1.59, 4.15, 17.537], [-3.44, 9.815, 17.532], [0.559, 6.94, 17.544], [-0.913, 2.742, 17.515], [-4.95, 5.544, 17.51], [-0.935, 4.872, 18.684], [-4.928, 7.663, 18.747], [3.081, 6.288, 18.72], [-0.914, 9.092, 18.693], [1.075, 5.552, 19.896], [-2.93, 8.416, 19.913], [-6.429, 5.557, 19.868], [-2.395, 2.757, 19.854], [0.6, 2.685, 19.922], [-3.461, 5.522, 19.867], [-0.918, 6.985, 19.911], [-4.938, 9.819, 19.911], [-0.922, 9.139, 21.098], [3.065, 6.249, 21.084], [-0.917, 4.835, 21.1], [-4.909, 7.727, 21.16]]}}], "notes_on_the_results": {"notes": ["the chemical potentials given are in the middle of the range that the two crystals allow; the search could add or remove atoms at those, as if from a reservoir, and the interface energy includes what that gained; had the two crystals been their only source, with pure elements left over, the same cells would give about 0.5 J/m², or less if those elements reacted in turn", "in its cell the two crystals have mixed, so the interface isn't abrupt: the barrier there is that of the mixed layer found, and not of the contact's own crystal and face, and the interface energy includes the heat of that reaction, as far as this thin cell and short search let it go"]}, "run_times": ["structure search with the learned potential PET-MAD, 4 runs (148 to 210 atoms): 624 to 1,343 s each on 16 vCPUs (AMD EPYC, Intel Xeon).", "r²SCAN relaxation in our DFT code (148 atoms): 177 s on 16 vCPUs (Intel Xeon).", "r²SCAN single point in our DFT code (148 atoms): 287 s on 60 vCPUs (AMD EPYC)."]}